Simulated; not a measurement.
{"material": "amorphous Zr₈₃Ba₁₇ oxide", "nominal_atomic_percent": {"Ba": 6.01, "O": 64.66, "Zr": 29.33}, "how_its_cells_were_made": "The learned potential PET-MAD-S 1.6 cooled 6 melts of about 99 atoms (starting temperature 3700 to 4200 K) at 82 to 91 K/ps, with its pressure corrected to DFT's, to 45% of their starting temperature, and then to 300 K in a few ps. VASP, in r²SCAN+rVV10 without spin, then relaxed each glass's atoms and volume at 0 K. Springs kept the hot anions from pairing. So fast a quench leaves more disorder than a real glass has, and the composition may really crystallise or unmix.", "cells": 6, "density": {"method": "The volume that VASP's r²SCAN+rVV10 gave after the learned potential's quench.", "known_error": "It was 4% from the measured density (root mean square) in 45 oxide glasses and dense films.", "g_per_cm3": 5.35}, "thermal_conductivity": {"method": "Calculated by the harmonic theory of Allen and Feldman, in r²SCAN+rVV10 without spin, by our plane-wave PAW DFT code. That relaxed each cell's atoms again at its volume, to 0.003 eV/Å, and found its force constants by perturbation theory, at 500 eV and Γ. They were interpolated to 4×4×4 wavevectors, with the long-ranged forces of the Born charges. A mode's diffusivity sums its couplings to the others by the heat flux, and we gave that sum's delta function a Gaussian's standard deviation of 1.1 meV, which is four spacings of the lower half of the modes. The modes have Bose–Einstein statistics, and the structure is frozen at every temperature. Anharmonicity, the long free paths of sound waves, any electrons' heat and a film's interfaces are left out.", "known_error": "It usually reads low, and it failed its check on films. For about 55 bulk oxide glasses at room temperature, it gave a median 0.8 of the measured value, and 0.65 to 1.1 for eight in ten. About a quarter of those were measured as diffusivities, which we multiplied by our own heat capacities. For 19 oxide and nitride films the median was 0.8 too, but that range was 0.5 to 1.6, and it predicted the changes between one laboratory's films no better than assuming none. In–Zn and In–Ga–Zn oxides read 0.45 to 0.75, and no oxide of Hf or Zr could be checked. Other temperatures are nearly unchecked, and the cold values can be much lower still, as Si₃N₄'s was at 100 K.", "numerical_tests": "In tests on three to fourteen oxide cells each, other k-points, a higher cutoff or HSE06 moved the value at 300 K by under 2%. Twice the atoms moved Al₂O₃'s by 2%, and SiO₂'s by −1 ± 8%. VASP's force constants, with our own sum, agreed within 3% in two cells.", "cautions": ["Some of these results are doubtful; see the notes after them."], "at_300_k_w_per_m_k": 0.83, "its_standard_error_over_the_cells": 0.02, "by_cell_at_300_k_w_per_m_k": {"1": 0.758, "2": 0.814, "3": 0.836, "4": 0.888, "5": 0.831, "6": 0.853}, "thermal_diffusivity_at_300_k_mm2_per_s": 0.363, "by_temperature_w_per_m_k": {"100 K": 0.422, "150 K": 0.584, "200 K": 0.698, "250 K": 0.776, "300 K": 0.83, "400 K": 0.896, "500 K": 0.932, "600 K": 0.953}, "notes_on_the_results": {"cautions": ["In cell 3, some interpolated modes away from Γ are imaginary, and are left out."]}}, "minimum_thermal_conductivity": {"method": "Cahill and Pohl's formula, for comparison, with the speeds of sound from Voigt's averages of VASP's r²SCAN+rVV10 elastic constants. For those a learned potential proposed how the ions follow a strain.", "known_error": "For about 75 oxides and nitrides, the value at 300 K was a median 1.0 times the measured one, and 0.7 to 1.6 for eight in ten. Such cells' Young's moduli average about a fifth under the measured ones, so the speeds are probably a tenth low.", "longitudinal_and_transverse_speeds_km_per_s": [5.33, 2.77], "at_300_k_w_per_m_k": 0.92, "at_high_temperature_w_per_m_k": 1.0}, "thermodynamics": {"method": "Our harmonic sums over the same r²SCAN+rVV10 modes of our DFT code, at constant volume.", "known_error": "They weren't checked against measurements. They leave out anharmonicity, expansion, the glass transition and the configurational entropy.", "heat_capacity_j_per_g_k": {"100 K": 0.182, "150 K": 0.273, "200 K": 0.342, "250 K": 0.392, "300 K": 0.428, "400 K": 0.472, "500 K": 0.497, "600 K": 0.512}, "vibrational_entropy_at_300_k_j_per_k_and_mole_of_atoms": 21.0, "zero_point_energy_mev_per_atom": 63.9}, "vibrations": {"method": "Our sums over the same harmonic r²SCAN+rVV10 modes and Allen–Feldman diffusivities of our DFT code, with the cells pooled. A participation ratio is 1 where all atoms share a mode's energy equally.", "known_error": "They weren't checked against measurements. In four cells of various glasses, VASP's wavenumbers agreed within about 5 cm⁻¹ (root mean square). So small a cell describes the lowest band poorly, and overstates a localised mode's participation ratio.", "columns": ["per cent of the modes", "their mean diffusivity in mm²/s", "per cent of the conductivity at 300 K", "their mean participation ratio at Γ", "per cent of the infrared intensity at Γ, by the Born charges of every cell"], "by_wavenumber_per_cm": {"0 to 50": [2.0, 0.799, 5.7, 0.12, 0.2], "50 to 100": [8.0, 0.499, 14.0, 0.19, 1.1], "100 to 150": [9.8, 0.439, 14.8, 0.32, 2.0], "150 to 200": [9.1, 0.403, 12.3, 0.39, 3.9], "200 to 250": [9.3, 0.366, 10.9, 0.41, 5.8], "250 to 300": [8.8, 0.333, 9.0, 0.41, 10.4], "300 to 350": [8.0, 0.313, 7.3, 0.4, 14.9], "350 to 400": [7.5, 0.303, 6.2, 0.39, 13.9], "400 to 450": [7.4, 0.286, 5.3, 0.35, 14.3], "450 to 500": [6.9, 0.283, 4.5, 0.32, 11.1], "500 to 550": [6.4, 0.265, 3.6, 0.3, 10.3], "550 to 600": [5.0, 0.25, 2.5, 0.27, 5.4], "600 to 650": [2.6, 0.198, 0.9, 0.24, 1.9], "650 to 700": [3.2, 0.276, 1.4, 0.29, 1.7], "700 to 750": [3.2, 0.251, 1.2, 0.23, 1.5], "750 to 800": [2.0, 0.151, 0.4, 0.12, 1.0], "800 to 850": [0.8, 0.066, 0.1, 0.04, 0.6]}}, "dielectric_response": {"method": "Perturbation theory in r²SCAN+rVV10 by our DFT code, on a shifted 2×2×2 mesh, with the ions' part from the harmonic modes at Γ. One soft mode can dominate that part in a cell, so these are medians over every cell.", "known_error": "These weren't themselves checked against measurements. In 356 oxide cells both constants were a median 2% above those of a method in VASP, whose static constant erred by about 25% against measured oxides. That one was 1.6 to 1.8 times too high for five of nine films with much La or Zr, and only 0.4 to 0.6 of the four highest measured constants, those of Nb₂O₅, SrTa₂O₆, LaLuO₃ and a bismuth borate.", "electronic_dielectric_constant": 4.31, "static_dielectric_constant": 22.5, "mean_born_charges_e": {"Ba": 2.85, "O": -2.53, "Zr": 5.0}}, "run_times": ["r²SCAN+rVV10 relaxation, perturbation theory with a field and Allen–Feldman sums in our DFT code, 6 runs (99 atoms): 404 to 606 s each on 16 vCPUs (AMD EPYC)."]}